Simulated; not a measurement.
{"formula": "ZrMoMn", "space_group": "Imma", "property": "Bader charges", "method": {"name": "r²SCAN, with Bader's analysis of the density", "program": "our DFT code", "known_error": "In our tests on over 100 crystals, our DFT code's and VASP's mean charges of an element differed by 0.01 e in the median, and by about 0.3 e at most, in perchlorates, where our DFT code's match a calculation with all the electrons."}, "notes": ["A Bader charge is not an oxidation state: in a salt it's usually smaller, and in an alloy it also counts how the atoms share the space.", "Our own script averages the atoms' charges, and gives any maximum of the density on a bond between two like atoms of a non-metal or metalloid to those atoms.", "Electrons between the atoms, as in an electride, count as an atom's unless the density has a maximum there.", "The remaining notes are on the crystal's structure and ground state.", "r²SCAN can give a metal moments that are too large, or that the real one lacks, and can choose the wrong order."], "structure": {"cell": {"a": 5.122, "b": 5.32, "c": 7.461}, "sites": [["Zr", "4e", 0, 0.25, 0.6257], ["Mo", "4c", 0.25, 0.25, 0.25], ["Mn", "4a", 0, 0, 0]], "relaxed_in": "r²SCAN", "starting_structure": "a calculated one, made by putting other elements into a structure from the Materials Project or the Crystallography Open Database and relaxing it with the learned potential PET-OMat"}, "values": {"mean_charges_e": {"Zr": 1.31, "Mo": -0.88, "Mn": -0.44}, "mean_basin_volumes_Å3": {"Zr": 15.1, "Mo": 20.2, "Mn": 15.4}}, "ground_state": {"method": "r²SCAN", "program": "our DFT code", "energy_above_hull_meV_per_atom": 41, "magnetic_order": "antiferromagnetic"}, "run_times": {"this_property": ["Our DFT code, r²SCAN single point with Bader charges (12 atoms, 420 k-points, spin-polarised): 36 s on 16 vCPUs (AMD EPYC)."]}}